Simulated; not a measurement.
{"formula": "TiNb2O7", "space_group": "Cm", "property": "Pockels effect", "method": {"name": "r²SCAN perturbation theory for χ⁽²⁾, the Raman tensors, the Born charges and the vibrations at Γ, in a clamped cell at 0 K and at low optical frequency", "program": "The DFT code, with our own scripts for combining those by Veithen, Gonze and Ghosez's formula", "known_error": "In our tests of χ⁽²⁾, from which the electrons' part follows, on 17 crystals with gaps over 1.5 eV in r²SCAN, a main entry was typically 15% from the one measured with infrared light and at worst 3 times it, in NaNO₂, and small entries were far rougher."}, "notes": ["The electrons' response keeps r²SCAN's own gap, which is about 1.9 eV on its k-mesh, though a mesh can miss the band edges. The electrons' part of r doesn't rest on the vibrations, and is given for its own best directions.", "Here x lies along a, and z is normal to a and b.", "The remaining notes are on the crystal's structure and ground state.", "The gap in r²SCAN is typically 20 to 30% too narrow, by our tests."], "values": {"largest_r_pm_per_V": null, "largest_n3r_pm_per_V": null, "largest_n3r_over_the_permittivity_along_the_field_pm_per_V": null, "largest_electrons_part_pm_per_V": 1.18, "refractive_indices_for_light_polarised": {"at θ = 35° from z and φ = 180° from x": 2.227, "at θ = 55° from z and φ = 0° from x": 2.236, "along b": 2.338}}, "measured": ["Measured on TiNb2O7 (alloy, C2/m): refractive index 2.37 (at 589 nm, spectroscopic ellipsometry)."], "structure": {"cell": {"a": 20.539, "b": 3.77, "c": 12.015, "beta": 120.13}, "sites": [["Ti", "2a", 0, 0, 0], ["Ti", "2a", 0.0789, 0, 0.6451], ["Ti", "2a", 0.2908, 0, 0.3643], ["Nb", "2a", 0.11, 0, 0.3649], ["Nb", "2a", 0.1818, 0, 0.0055], ["Nb", "2a", 0.7069, 0, 0.6413], ["Nb", "2a", 0.8213, 0, 0.0083], ["Nb", "2a", 0.892, 0, 0.6343], ["Nb", "2a", 0.9248, 0, 0.3746], ["O", "2a", 0.0259, 0, 0.4222], ["O", "2a", 0.048, 0, 0.1972], ["O", "2a", 0.0995, 0, 0.0188], ["O", "2a", 0.1261, 0, 0.815], ["O", "2a", 0.1736, 0, 0.6023], ["O", "2a", 0.2067, 0, 0.3805], ["O", "2a", 0.2504, 0, 0.1974], ["O", "2a", 0.2936, 0, 1.003], ["O", "2a", 0.3708, 0, 0.5817], ["O", "2a", 0.4037, 0, 0.3845], ["O", "2a", 0.4991, 0, -0.0004], ["O", "2a", 0.598, 0, 0.6291], ["O", "2a", 0.6261, 0, 0.4234], ["O", "2a", 0.7103, 0, 0.0074], ["O", "2a", 0.7526, 0, 0.8136], ["O", "2a", 0.7898, 0, 0.6196], ["O", "2a", 0.8264, 0, 0.4044], ["O", "2a", 0.8776, 0, 0.1976], ["O", "2a", 0.9014, 0, 0.9899], ["O", "2a", 0.9494, 0, 0.8037], ["O", "2a", 0.9754, 0, 0.5872]], "relaxed_in": "r²SCAN", "starting_structure": "a calculated one from the Materials Project"}, "ground_state": {"method": "r²SCAN", "program": "dft", "energy_above_hull_meV_per_atom": 24, "magnetic_order": "none"}, "notes_on_the_results": {"notes": ["No r is given. A vibration at Γ is imaginary, at 396i cm⁻¹, so in r²SCAN the crystal would distort, unless zero-point motion or heat holds it. The ions' response is given only at a minimum. That vibration's kinetic energy is 53% Ti and 47% O. Moving the atoms along the vibration at 396i cm⁻¹ would lower the space group to P1.", "The remaining notes are on the crystal's structure and ground state.", "Another structure of this formula, one from the Materials Project in space group P1, lies 19 meV per atom below the crystal."]}, "run_times": {"this_property": ["r²SCAN DFPT Raman tensors and χ⁽²⁾ with their ground state (30 atoms, 24 k-points, 81-point k-mesh for the density and further k-points of its own for the field's response): 9.8 min on 16 vCPUs (AMD EPYC).", "r²SCAN DFPT Γ-point phonons, permittivity and Born charges with their ground state (30 atoms, 48 k-points, further k-points of its own for the field's response): 3.2 min on 16 vCPUs (AMD EPYC).", "Together these used 3.5 vCPU-hours."]}}